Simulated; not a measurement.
{"formula": "Cs2WCl4F2", "space_group": "C2/m", "property": "a calculation that gave no result", "of": {"calculation": "magnetocrystalline anisotropy", "settings": {"functional": "r2SCAN", "self-consistent": false}}, "method": {"name": "magnetocrystalline anisotropy, for the crystal as relaxed in r²SCAN+U+rVV10 (U = 3 eV on W)", "program": "dft"}, "notes": ["The remaining notes are on the crystal's structure and ground state.", "The magnetic orders were compared without spin–orbit coupling, which is strong on W, and can change which is lowest.", "r²SCAN+U+rVV10 can choose the wrong magnetic order, or give one to a crystal that really has none."], "caution": "The crystal's structure or ground state is in some doubt; see the notes after the results.", "structure": {"cell": {"a": 11.755, "b": 7.087, "c": 5.804, "beta": 100.88}, "sites": [["Cs", "4i", 0.3319, 0, 0.6709], ["W", "2a", 0, 0, 0], ["Cl", "8j", 0.093, 0.2409, 0.8063], ["F", "4i", 0.1325, 0, 0.2568]], "relaxed_in": "r²SCAN+U+rVV10 (U = 3 eV on W)", "starting_structure": "a calculated one from the Alexandria database"}, "ground_state": {"method": "r²SCAN+U+rVV10", "program": "dft", "energy_above_hull_meV_per_atom": 11, "magnetic_order": "antiferromagnetic"}, "notes_on_the_results": {"notes": ["The anisotropy is not settled, since in r²SCAN the moments shrink to 0.00 μB or less, from 0.87 in the ground state.", "The remaining notes are on the crystal's structure and ground state.", "The gap in r²SCAN+U+rVV10 may be too narrow, but a U on Mo or W can also open a gap in a crystal that is really a metal."]}, "run_times": {"this_calculation": ["r²SCAN single point with force-theorem magnetic anisotropy, stopped by an error, 2 runs (18 atoms, 24 k-points, spin-polarised): 69 s to 2.4 min each on 16 vCPUs (Intel Xeon).", "r²SCAN single point, 4 runs (18 atoms, spin-polarised): from 13 s (24 k-points) to 30 s (36 k-points) on 16 vCPUs, summing to 85 s.", "Together these used 79 vCPU-minutes."]}}